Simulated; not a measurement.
{"formula": "BaCu2GeSe4", "space_group": "I222", "property": "Bader charges", "method": {"name": "r²SCAN+rVV10, with Bader's analysis of the density", "program": "our DFT code", "known_error": "In our tests on over 100 crystals, our DFT code's and VASP's mean charges of an element differed by 0.01 e in the median, and by about 0.3 e at most, in perchlorates, where our DFT code's match a calculation with all the electrons."}, "notes": ["A Bader charge is not an oxidation state: in a salt it's usually smaller, and in an alloy it also counts how the atoms share the space.", "Our own script averages the atoms' charges, and gives any maximum of the density on a bond between two like atoms of a non-metal or metalloid to those atoms.", "The remaining notes are on the crystal's structure and ground state.", "r²SCAN+rVV10 puts Cu's and Ag's filled d levels too high, so such a compound's gap is typically 0.6 to 1.1 eV too narrow, and can close."], "caution": "The crystal's structure or ground state is in some doubt; see the notes after the results.", "values": {"mean_charges_e": {"Ba": 1.49, "Cu": 0.33, "Ge": 1.02, "Se": -0.79}, "mean_basin_volumes_Å3": {"Ba": 27.3, "Cu": 17.1, "Ge": 15.1, "Se": 31.4}}, "structure": {"cell": {"a": 6.514, "b": 7.543, "c": 8.254}, "sites": [["Ba", "2a", 0, 0, 0], ["Cu", "4j", 0, 0.5, 0.1586], ["Ge", "2c", 0, 0, 0.5], ["Se", "8k", 0.2133, 0.1788, 0.6665]], "relaxed_in": "r²SCAN+rVV10", "starting_structure": "a calculated one from the Alexandria database"}, "ground_state": {"method": "r²SCAN+rVV10", "program": "our DFT code", "energy_above_hull_meV_per_atom": 51, "magnetic_order": "none"}, "notes_on_the_results": {"notes": ["The remaining notes are on the crystal's structure and ground state.", "Another structure of this formula, one from the Materials Project in space group P3_121, lies 40 meV per atom below the crystal."]}, "run_times": {"this_property": ["Our DFT code, r²SCAN+rVV10 single point with Bader charges (8 atoms, 6×6×6 k-mesh): 37 s on 4 vCPUs (AMD EPYC)."]}}